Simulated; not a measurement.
{"formula": "EuAg4In8", "space_group": "I4/mmm", "property": "Mössbauer parameters", "of": {"nucleus": "151Eu"}, "method": {"name": "r²SCAN", "program": "dft", "known_error": "In our tests its isomer shifts missed 26 measured ones by 1.3 mm/s on average, of a range of 14."}, "notes": ["The parameters are for atoms at rest. Velocities are for the γ ray of 21.54 keV.", "The isomer shift is against EuF₃, from the density at the nucleus by a straight line that is fitted to the measured shifts of 26 sites. It spreads the shifts of Eu(II) about half as widely again as they are measured. For Eu(III) it has held only in oxides and a fluoride. Beside Cl and Br, r²SCAN left that ion partly divalent, and its shift 4 mm/s too low. We haven't compared this nucleus's calculated couplings with measured ones.", "Spin–orbit coupling is left out, which can move the gradients at and beside Eu and In. In our tests it moved some heavy elements' by next to nothing, and Bi's in Bi₂Se₃ by over half.", "In a metal, Eu that is really trivalent or of intermediate valence can come out too nearly divalent, with a shift that is several mm/s too low.", "The remaining notes are on the crystal's structure and ground state.", "r²SCAN puts Eu's filled 4f levels too high, which narrows the gap of a compound of divalent Eu or closes it, and its volume can be 5% too small.", "r²SCAN can choose the wrong magnetic order in a metal."], "caution": "Some of these results are doubtful; see the notes after them.", "values": {"sites": {"Eu": {"isomer_shift_mm_per_s": -11.9, "quadrupole_coupling_mm_per_s": null}}}, "structure": {"cell": {"a": 10.027, "c": 5.876}, "sites": [["Eu", "2a", 0, 0, 0], ["Ag", "8f", 0.25, 0.25, 0.25], ["In", "8i", 0.3459, 0, 0], ["In", "8j", 0.2845, 0.5, 0]], "relaxed_in": "r²SCAN", "starting_structure": "a calculated one from the Materials Project"}, "ground_state": {"method": "r²SCAN", "program": "dft", "energy_above_hull_meV_per_atom": 27, "magnetic_order": "antiferromagnetic", "kind_of_order_is_decided_in_this_method": false}, "notes_on_the_results": {"notes": ["At Eu the quadrupole coupling comes out as 0.59 mm/s in size. That isn't given as a value, since a coarser mesh of k-points changes it by 0.42 mm/s.", "No hyperfine field is given, since in our tests at Eu and Gd its contact part was 3 to 8 times the whole measured field.", "The remaining notes are on the crystal's structure and ground state.", "The magnetic order is undecided, since the lowest states are too close to rank with confidence."]}, "run_times": {"this_property": ["r²SCAN single point with electric field gradients, 2 runs (26 atoms, spin-polarised): 73 s (80 k-points) and 95 s (180 k-points) on 16 vCPUs (AMD EPYC)."]}}